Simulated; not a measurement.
{"formula": "PrPtSn", "space_group": "Pnma", "property": "orbital make-up of the electronic states", "method": {"name": "r²SCAN, with Löwdin's projections of the states", "program": "our DFT code", "known_error": "In our tests on 61 crystals, our DFT code and VASP agreed within 0.05 eV on a centre and 1 point on a share nine times in ten, but another choice of orbitals often changes a share by 10 to 60% of itself, and typically moves a centre by 0.1 eV, or by 0.3 for an early metal's d and 0.7 for a metal's p."}, "notes": ["Our DFT code projects the states on free atoms' orbitals, made orthogonal by Löwdin's method, and our own script averages over energy, so counts and shares are approximate.", "A shell's centre is the mean energy of the middle 80% of its filled states, over all its element's atoms, and its marks are the means around their 10% and 90% points. Its count includes its share of the bonds, so a formally empty shell has one too.", "Energies are from the Fermi level, and states are counted down to −12 eV, or −17 for Pr 5d, Sn 5s and Sn 5p. A shell may have gaps between its marks, so its centre is a mean and needn't be a level. Weight in a distant band can pull a mark far out, and the centre too.", "Densities of states are of both spins, and are converged to about 5%, except beside narrow peaks and in dips. Those at the Fermi level are averaged over about 0.1 eV, so beside a steep edge they take in its tail.", "The rest of the states lies in shells that aren't named, such as most elements' outer s, or in no orbital, as between the atoms. Most metals' empty p shells aren't projected on, so their neighbours' counts and shares take in part of that weight.", "The d shell of Pr is wide enough to take in part of the neighbours' states, so its weight in the filled states and at the Fermi level can be too high.", "These states are calculated without spin–orbit coupling, which would split Pt 5d and Sn 5p.", "The remaining notes are on the crystal's structure and ground state.", "Pr is calculated as trivalent, with its 4f electrons held in the core, so their moment and levels are left out. Its PAW file is pslibrary's, regenerated with an added f projector that was set by agreement with VASP.", "The ground state's values with spin–orbit coupling are our DFT code's without it, plus the changes that VASP finds in r²SCAN, since our DFT code can't add it with our PAW files that hold 4f electrons in the core."], "structure": {"cell": {"a": 7.531, "b": 4.648, "c": 8.08}, "sites": [["Pr", "4c", 0.0132, 0.25, 0.1951], ["Pt", "4c", 0.2927, 0.25, 0.9093], ["Sn", "4c", 0.1761, 0.25, 0.5842]], "relaxed_in": "r²SCAN", "starting_structure": "a calculated one from the Materials Project"}, "values": {"filled_shells": {"Pr 5d": {"electrons_per_atom": 2.2, "centre_eV": -2.43, "lower_mark_eV": -6.4, "upper_mark_eV": -0.3}, "Pt 5d": {"electrons_per_atom": 9.0, "centre_eV": -3.33, "lower_mark_eV": -4.4, "upper_mark_eV": -2.0}, "Sn 5s": {"electrons_per_atom": 1.4, "centre_eV": -7.74, "lower_mark_eV": -9.0, "upper_mark_eV": -2.8}, "Sn 5p": {"electrons_per_atom": 2.8, "centre_eV": -2.77, "lower_mark_eV": -5.1, "upper_mark_eV": -0.4}}, "states_at_the_fermi_level_per_eV_per_atom": 0.52, "mean_states_per_eV_per_atom_in_ranges_from_the_fermi_level": {"−1.5 to 0 eV": 0.64, "−0.3 to 0 eV": 0.62, "0 to 0.3 eV": 0.43, "0 to 1.5 eV": 0.5}, "shares_at_the_fermi_level_percent": {"Pr 5d": 41, "Sn 5p": 31, "Pt 5d": 17, "Sn 5s": 2, "the rest": 9}, "states_at_the_fermi_level_per_eV_per_atom_of_its_element": {"Pr 5d": 0.64, "Pt 5d": 0.26, "Sn 5s": 0.035, "Sn 5p": 0.48}}, "ground_state": {"method": "r²SCAN", "program": "our DFT code", "energy_above_hull_meV_per_atom": 0, "magnetic_order_without_4f_moments": "none"}, "notes_on_the_results": {"notes": ["Within 1.5 eV of the Fermi level the density of states, per eV and atom and averaged over about 0.1 eV, is highest (1.04) at +1.05 eV. It stays above half of that from +0.88 to +1.38 eV. Within 1.5 eV of the Fermi level it is lowest (0.26) at +0.65 eV."]}, "run_times": {"this_property": ["Our DFT code, r²SCAN single point with density of states (12 atoms, 200 k-points, 1,008-point k-mesh for the density of states): 54 s on 16 vCPUs (AMD EPYC)."]}}